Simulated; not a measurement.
{"formula": "TiAu2", "space_group": "I4/mmm", "property": "phonon spectrum", "method": {"name": "harmonic phonons by finite displacements in r²SCAN", "program": "Our DFT code for the forces and phonopy 4.13 for the interpolation, with our own scripts for the force constants and sums", "known_error": "In our tests of r²SCAN, 11 of 136 crystals with a measured structure had an imaginary mode, and in 7 crystals whose lowest mode was at 20i to 73i cm⁻¹, VASP's lay within 9 cm⁻¹ of it."}, "notes": ["The force constants are from frozen waves at 4 distinct wavevectors, on a superlattice that is at least 6 Å across.", "The electrons are smeared by 0.15 eV, which weakens any anomaly that comes from the Fermi surface.", "The zone's boundary is listed only where a wave doubles the cell.", "The k-points can move a metal's low modes far: in our tests a denser mesh raised one by half in one metal, and made a large imaginary one real in another.", "The spectrum is that of this magnetic state, and weak moments that the real metal lacks could hide an instability.", "The dispersion's lines are in the reciprocal axes of the conventional cell, and run from Γ up to the wave that doubles the primitive cell. A point with * is interpolated, which is least sure for the lowest branches, and can make a real mode imaginary. On a superlattice under 10 Å across, a low mode with * can be off by half or more, as one was in our test of HfVGe.", "A negative frequency is an imaginary one.", "Wavevectors q are in the reciprocal axes of the conventional cell.", "The values leave out spin–orbit coupling.", "The remaining notes are on the crystal's structure and ground state.", "r²SCAN can give a metal moments that are too large, or that the real one lacks, and can choose the wrong order."], "caution": "Some of these results are doubtful; see the notes after them.", "structure": {"cell": {"a": 3.434, "c": 8.585}, "sites": [["Ti", "2a", 0, 0, 0], ["Au", "4e", 0, 0, 0.3356]], "relaxed_in": "r²SCAN", "starting_structure": "a calculated one from the Materials Project"}, "values": {"has_imaginary_modes": true, "most_imaginary_frequency_cm-1": -29, "most_imaginary_at": "q = (1/2, 1/2, 0)", "highest_frequency_cm-1": 251, "optical_frequencies_at_gamma_cm-1": [115, 115, 151, 179, 179, 221], "frequencies_at_zone_boundary_cm-1": {"q = (1/2, 1/2, 0)": [-29, 64, 88, 103, 129, 136, 197, 220, 225], "q = (0, 0, 1)": [60, 60, 105, 105, 110, 127, 195, 195, 251], "q = (1/2, 0, 1/2)": [65, 77, 87, 94, 123, 125, 196, 234, 241]}, "dispersion_cm-1": {"(ζ, 0, 0)": {"ζ = 0": [0, 0, 0, 115, 115, 151, 179, 179, 221], "ζ = 1/4*": [55, 57, 66, 107, 107, 132, 186, 213, 225], "ζ = 1/2*": [65, 78, 87, 94, 113, 134, 196, 234, 240], "ζ = 3/4*": [57, 68, 86, 106, 117, 136, 197, 221, 246], "ζ = 1": [60, 60, 105, 105, 110, 127, 195, 195, 251]}, "(ζ, ζ, 0)": {"ζ = 0": [0, 0, 0, 115, 115, 151, 179, 179, 221], "ζ = 1/8*": [13, 40, 63, 105, 117, 138, 188, 195, 222], "ζ = 1/4*": [12, 61, 89, 91, 122, 138, 200, 212, 223], "ζ = 3/8*": [-21, 60, 91, 94, 127, 143, 200, 221, 222], "ζ = 1/2": [-29, 64, 88, 103, 129, 136, 197, 220, 225]}, "(0, 0, ζ)": {"ζ = 0": [0, 0, 0, 115, 115, 151, 179, 179, 221], "ζ = 1/4*": [23, 23, 40, 113, 113, 149, 182, 182, 225], "ζ = 1/2*": [42, 42, 74, 110, 110, 143, 187, 187, 236], "ζ = 3/4*": [55, 55, 98, 107, 107, 134, 193, 193, 247], "ζ = 1": [60, 60, 105, 105, 110, 127, 195, 195, 251]}}, "density_of_states": {"bin_width_cm-1": 20, "percent_of_modes": [1, 3, 9, 11, 14, 16, 12, 1, 0, 7, 9, 16, 2], "percent_imaginary": 0.3}, "mean_frequency_cm-1": null, "zero_point_energy_meV_per_atom": null, "vibrational_entropy_J_per_K_mol_atoms": null, "isochoric_heat_capacity_J_per_K_mol_atoms": null}, "ground_state": {"method": "r²SCAN", "program": "our DFT code", "energy_above_hull_meV_per_atom": 0, "magnetic_order": "antiferromagnetic"}, "notes_on_the_results": {"notes": ["There are imaginary modes at 1 of the 4 wavevectors that were calculated. The lowest calculated mode is 29i cm⁻¹ at q = (1/2, 1/2, 0). It has 88% of its kinetic energy on Au and 12% on Ti, and moves the atoms mostly perpendicular to c. So in r²SCAN the crystal would distort at 0 K, but that functional can invent such a mode in a magnetic metal. In our test it gave a stable ferromagnet (hcp Co) a mode of about 250i cm⁻¹ in two codes, where PBEsol has a real one at 266 cm⁻¹.", "The sums over the modes don't count as values, since they need every mode to be real. With every imaginary mode, which is 0.3% of all, taken as a real one of the same size, the sums over the zone give a mean frequency of 133 cm⁻¹, a zero-point energy of 24.8 meV per atom, and at 298 K an entropy of 40.0 and a heat capacity of 23.9 J/(K·mol of atoms). The lowest gap in the spectrum runs from 151 to 179 cm⁻¹.", "The forces are those of its calculated antiferromagnetic order at 0 K."]}, "run_times": {"this_property": ["Our DFT code, r²SCAN single point (6 atoms, 1,568 k-points, spin-polarised): 63 s on 4 vCPUs (AMD EPYC).", "Our DFT code, r²SCAN single point, 12 runs (spin-polarised): from 94 s (6 atoms, 1,568 k-points) to 6.5 min (12 atoms, 784 k-points) on 16 vCPUs (AMD EPYC), summing to 35 min.", "phonopy, phonon spectrum and thermal properties from given force constants (3 atoms): 1 s on 4 vCPUs (AMD EPYC).", "phonopy, phonon density of states from given force constants (3 atoms): 1 s on 4 vCPUs (AMD EPYC).", "phonopy, phonon dispersion from given force constants (3 atoms): 1 s on 4 vCPUs (AMD EPYC).", "Together these used 9.5 vCPU-hours."]}}